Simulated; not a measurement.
{"formula": "Sr2AgAu3Ga4", "space_group": "P-4m2", "property": "relaxed structure and formation energy", "method": {"name": "r²SCAN", "program": "our DFT code", "known_error": "On alloys and other crystals with few anions or none in our tests, it missed measured formation enthalpies by 0.05 eV per atom and volumes by 1.5% on average. Its competing phases and elements may have used any of our builds. Put on one zero, their energies agreed within 0.13 meV per atom in nine of ten, but about one magnetic run in fifty ended in another state."}, "notes": ["A learned potential took the relaxation's first steps, and DFT finished it. No distortion of lower symmetry was looked for, except any that an order of spins or orbitals brings, so the crystal may be unstable against one.", "The values with spin–orbit coupling rest on a further run, with no atom moved. All the others leave it out. In our tests on six compounds, our DFT code and VASP differed by 0.01 eV per atom on average in the coupling's effect on the formation energy.", "The hull is built from a list of measured and predicted phases of these elements, in the same method. Most of those were relaxed by a learned potential and then loosely by DFT, which in a few left the potential's cell as it was.", "In our tests the cohesive energies of 22 transition metals missed by 0.4 eV per atom on average, and a compound carries its elements' errors in proportion.", "The states at the Fermi level are averaged over about 0.1 eV.", "A label such as Au1 counts that element's sites, in the structure's order.", "The formation energy is relative to fcc Sr (ferromagnetic in r²SCAN, unlike the real metal; the moments lower that metal by about 8 meV per Sr atom), fcc Ag, fcc Au and α-Ga.", "Our list of phases has no other structure of this formula, so none was compared."], "structure": {"cell": {"a": 4.487, "c": 10.633}, "sites": [["Sr", "2g", 0, 0.5, 0.2522], ["Ag", "1a", 0, 0, 0], ["Au", "1b", 0.5, 0.5, 0], ["Au", "2g", 0, 0.5, 0.6291], ["Ga", "1c", 0.5, 0.5, 0.5], ["Ga", "1d", 0, 0, 0.5], ["Ga", "2g", 0, 0.5, 0.8721]], "relaxed_in": "r²SCAN", "before_relaxation": {"source": "a calculated one from the Alexandria database", "space_group": "P-4m2", "cell": {"a": 4.525, "c": 10.816}, "sites": [["Sr", "2g", 0, 0.5, 0.2522], ["Ag", "1a", 0, 0, 0], ["Au", "1b", 0.5, 0.5, 0], ["Au", "2g", 0, 0.5, 0.6317], ["Ga", "1c", 0.5, 0.5, 0.5], ["Ga", "1d", 0, 0, 0.5], ["Ga", "2g", 0, 0.5, 0.8713]]}}, "values": {"formation_energy_eV_per_atom": -0.574, "energy_above_hull_meV_per_atom": 3, "cohesive_energy_eV_per_atom": 3.38, "band_gap_eV": 0.0, "states_at_fermi_level_per_eV_per_atom": 0.42, "unenhanced_sommerfeld_coefficient_mJ_per_K2_per_mol_of_atoms": 0.99, "density_g_per_cm3": 8.94, "volume_Å3_per_atom": 21.4, "magnetic_order": "none", "formation_energy_with_spin_orbit_eV_per_atom": -0.591, "band_gap_with_spin_orbit_eV": 0.0, "states_at_fermi_level_with_spin_orbit_per_eV_per_atom": 0.42, "dimensions_of_bonding": 3, "is_polar": false, "nearest_neighbours_Å": {"Au–Ga": 2.58, "Ag–Ga": 2.62, "Sr–Au": 3.41}, "neighbours": {"Sr": "6 Au (4 at 3.41 and 2 at 3.50 Å), 8 Ga (4 at 3.44 and 4 at 3.46 Å) and 2 Ag at 3.50 Å", "Ag": "4 Ga at 2.62 Å, 4 Au at 3.17 Å and 4 Sr at 3.50 Å [distorted cuboctahedron]", "Au1": "4 Ga at 2.62 Å, 4 Ag at 3.17 Å and 4 Sr at 3.50 Å [distorted cuboctahedron]", "Au2": "5 Ga (1 at 2.58 and 4 at 2.63 Å) and 4 Sr at 3.41 Å", "Ga1 and Ga2": "4 Au at 2.63 Å, 4 Ga at 3.17 Å and 4 Sr at 3.46 Å [distorted cuboctahedron]", "Ga3": "3 Au (1 at 2.58 and 2 at 2.62 Å), 2 Ag at 2.62 Å and 4 Sr at 3.44 Å"}, "lowest_mixture_of_other_formulas": [{"formula": "SrAu2Ga2", "space_group": "P4/nmm", "share_of_atoms": 0.5, "formation_energy_eV_per_atom": -0.64, "structure_is_from": "the Materials Project"}, {"formula": "SrAuGa3", "space_group": "Cmcm", "share_of_atoms": 0.25, "formation_energy_eV_per_atom": -0.593, "structure_is_by_analogy": true}, {"formula": "SrAuGa", "space_group": "Imm2", "share_of_atoms": 0.15, "formation_energy_eV_per_atom": -0.726, "structure_is_from": "OQMD"}, {"formula": "Ag", "share_of_atoms": 0.1}], "energy_above_that_mixture_meV_per_atom": 3}, "notes_on_the_results": {"notes": ["No lower state came from starting with parallel spins."]}, "run_times": {"relaxation_and_ground_state": ["The learned potential PET-MAD, first guess at the structure, which DFT may not use (10 atoms): 14 s on 4 vCPUs (AMD EPYC).", "Our DFT code, r²SCAN single point, 5 runs (10 atoms): from 13 s (144 k-points, light settings) to 31 s (432 k-points) on 4 vCPUs (AMD EPYC), summing to 1.7 min.", "Our DFT code, r²SCAN relaxation, 2 runs (10 atoms): 15 s (192 k-points, 5 steps) and 17 s (432 k-points, 4 steps) on 16 vCPUs (AMD EPYC).", "Our DFT code, r²SCAN single point with band energies (10 atoms, 216 k-points, bands at 121 k-points): 18 s on 16 vCPUs (AMD EPYC).", "Our DFT code, r²SCAN single point with density of states (10 atoms, 147 k-points, 1,176-point k-mesh for the density of states): 17 s on 16 vCPUs (AMD EPYC).", "Our DFT code, r²SCAN+SOC single point with density of states (10 atoms, 147 k-points, 1,176-point k-mesh for the density of states): 50 s on 16 vCPUs (AMD EPYC).", "Together these used 39 vCPU-minutes."]}}